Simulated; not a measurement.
{"title": "GeH₂* → GeH* + H*, bridging neighbouring atoms of two dimers in one row (Si and Si) on Si₀.₅Ge₀.₅(001)-2×1, strained to the lattice of Si (−2.0%)", "sort": "decomposition of an adsorbed fragment", "process": "epitaxy on Si₀.₅Ge₀.₅ from the vapour, or its doping, pretreatment or contamination", "equation": "GeH₂* → GeH* + H*", "surface": "Si₀.₅Ge₀.₅(001)-2×1, strained to the lattice of Si (−2.0%): rows of dimers, eight to a cell. It is clean but for the reacting site. The site is neighbouring atoms of two dimers in one row (Si and Si), which the group bridges. In the equation, * marks a group on the surface.", "series": [{"series": "decomposition of an adsorbed fragment, as the reaction changes (crystal: Si₀.₅Ge₀.₅; face: (001)-2×1; cover of the other sites: none; strain: that of growth on Si; bridging neighbouring atoms of two dimers in one row (Si and Si))", "what_changes": "the reaction", "here": "GeH₂* → GeH* + H*"}, {"series": "decomposition of an adsorbed fragment, as the crystal changes (reaction: GeH₂* → GeH* + H*; face: (001)-2×1; cover of the other sites: none; strain: that of growth on Si; bridging neighbouring atoms of two dimers in one row (Si and Si))", "what_changes": "the crystal", "here": "Si₀.₅Ge₀.₅"}, {"series": "decomposition of an adsorbed fragment, as the site changes (reaction: GeH₂* → GeH* + H*; crystal: Si₀.₅Ge₀.₅; face: (001)-2×1; cover of the other sites: none; strain: that of growth on Si)", "what_changes": "the site", "here": "bridging neighbouring atoms of two dimers in one row (Si and Si)"}], "method": {"slab": "The slab has 7 atomic layers, and was built, before its strain, at the weighted mean of the r²SCAN+rVV10 lattice constants of Si and Ge. Its atoms are in one fixed random arrangement, apart from the site's, and other arrangements would give other values. Its lowest two layers are held, as is the underside's ending of H. The top's reconstruction and cover were chosen, and weren't tested against others. For this record DFT relaxed all but the 64 held atoms of the slab's 147 (Ge₅₇Si₅₆H₃₄), in a periodic cell of 15.37 by 15.37 Å at 90° (2.36 nm²) that is 25 Å high.", "dft": "Plane-wave PAW DFT in our DFT code, with a cutoff of 510 eV (around which the plane waves fade out), the single k-point (0.25, 0.25), Gaussian smearing of 0.02 eV and a dipole correction. Structures were converged on r²SCAN+rVV10's own forces, to 0.03 eV/Å unless a doubt says otherwise, by our optimiser, in which a learned potential only chooses the next point. Each energy is then a single point with a search for lower electronic states, magnetic ones included. The values in HSE06-D3(BJ), rev-vdW-DF2 and RPBE are such single points on r²SCAN+rVV10's structures, and not those methods' own minima or saddles. RPBE has no dispersion term, so can put a state that dispersion binds, as it does a large adsorbed molecule, far too high.", "search": "Paths were searched with the potential PET-MAD (PET-MAD-S 1.6, learned from r²SCAN without spin), with D3(BJ) added. From 4 choices of reacting atoms it relaxed 96 poses with the bonds half made, tried to climb from 5 of them to saddles, and drove the bonds from 10 other starts, and found 15 paths, repeats included. The choices were of these sorts: the group's H moves to a surface Ge atom that is bonded to its site; the group's H moves to a surface Ge atom that is three or more bonds from its site; the group's H moves to a surface Si atom that is three or more bonds from its site. 5 of the lowest paths were then tried in DFT. The record gives one that runs downhill from the gas if there is one, and otherwise the lowest, preferring those without side reactions. Each saddle has a negative curvature in DFT, and was followed down on both sides. A lower path, or another reaction altogether, may exist.", "zero_point_terms": "They are harmonic, from the vibrations of 8 atoms at and around the reacting bonds, with all the others held. Each is for r²SCAN+rVV10's own states, and needn't suit a method whose value is between others. ", "warnings": "The optimiser's points go through the program's interface for dynamics, which can warn of a trajectory's energy whenever the search jumps to an unrelated structure. A real change of electronic state at a given structure shows against its single point, and is then listed as a doubt."}, "known_errors": ["This sort of step missed our check against measurements. Against a barrier that we estimated from the measured lifetime of SiH₃ on Si(001) and an assumed prefactor, with zero-point terms added and the lowest of our mechanisms, r²SCAN+rVV10 was 0.34 eV too low (36% of its size). On the same structures the error was 0.34 eV (37%) in HSE06-D3(BJ), 0.53 eV (56%) in rev-vdW-DF2, 0.40 eV (43%) in RPBE.", "In 94 random steps of this kind, a second search with two to four times the tries found a path more than 0.1 eV lower, or one with no barrier, in 6, where barriers averaged 1.0 eV. Six slower ones hadn't ended, and neither search can find a mechanism that wasn't among its routes.", "On our structures, mostly of non-metals, VASP's single points repeated 133 of r²SCAN+rVV10's barriers to 0.008 eV on average (1% of their mean size), and 159 reaction energies to 0.012 eV (1%). A finer k-mesh moved such values by under 0.01 eV on average (under 1%), and by 0.17 eV at most.", "Energies are electronic ones, extrapolated to no smearing, with no zero-point, thermal or entropy terms and no spin–orbit coupling. They hold for this slab and coverage, and the slab's size wasn't varied for this case."], "doubts": ["Some of these results are doubtful; see the notes after them."], "reacting_bonds": {"site_and_mechanism": "the group's H moves to a surface Ge atom that is bonded to its site", "bonds_to_form": ["H147–Ge16"], "bonds_to_break": ["Ge145–H147"]}, "outcome": "One saddle was found on the path.", "values": [{"quantity": "barrier", "definition": "The energy of the saddle less that of the surface before the step.", "eV": {"r²SCAN+rVV10": 0.87, "HSE06-D3(BJ)": 0.94, "rev-vdW-DF2": 0.79, "RPBE": 0.85}, "agreement": "The slab's 3 methods with dispersion span 0.15 eV, or 17% of r²SCAN+rVV10's value.", "zero_point_term_to_add_eV": {"r²SCAN+rVV10": -0.09}}, {"quantity": "reverse barrier", "definition": "The energy of the saddle less that of the path's end.", "eV": {"r²SCAN+rVV10": 1.09, "HSE06-D3(BJ)": 1.16, "rev-vdW-DF2": 1.02, "RPBE": 0.95}, "agreement": "The slab's 3 methods with dispersion span 0.14 eV, or 13% of r²SCAN+rVV10's value.", "zero_point_term_to_add_eV": {"r²SCAN+rVV10": -0.06}}, {"quantity": "reaction energy", "definition": "The energy of the path's end less that of the surface before the step. It's negative where the step releases energy. The product is the minimum in which this path ends, and may not be the lowest.", "eV": {"r²SCAN+rVV10": -0.22, "HSE06-D3(BJ)": -0.22, "rev-vdW-DF2": -0.23, "RPBE": -0.1}, "agreement": "The slab's 3 methods with dispersion agree on the sign, and span 0.01 eV, or 5% of r²SCAN+rVV10's value. RPBE, without dispersion, has the same sign as r²SCAN+rVV10.", "zero_point_term_to_add_eV": {"r²SCAN+rVV10": -0.03}}, {"quantity": "reaction energy to the lowest product found", "definition": "The same equation's energy, to the lowest product of a separate search over sites and conformers, which a learned potential proposed and DFT relaxed. No path to that product was calculated. This case's series take this value. Its route or site, before it relaxed: the group's H moves to a surface Ge atom that is bonded to its site. In it Ge16 is bonded to H147, Ge28, Ge32 and Si15; Ge145 is bonded to H146, Si15, Si11 and Si27; H147 is bonded to Ge16.", "eV": {"r²SCAN+rVV10": -0.44, "HSE06-D3(BJ)": -0.37, "rev-vdW-DF2": -0.34, "RPBE": -0.23}, "agreement": "The slab's 3 methods with dispersion agree on the sign, and span 0.10 eV, or 23% of r²SCAN+rVV10's value. RPBE, without dispersion, has the same sign as r²SCAN+rVV10."}], "rate_constants": {"about": "log₁₀ of rates in s⁻¹ over one saddle at one site, by harmonic transition-state theory. Each takes its method's energies, and r²SCAN+rVV10's quantum vibrations of the atoms that the zero-point terms cover, with those under 50 cm⁻¹ raised to that. The spread is that of the methods with dispersion. It isn't the whole error, since tunnelling, other paths, anharmonic motion and the other atoms' entropy are left out. None is given where a barrier is too low for the theory, or from a molecule that the method binds by under 3kT. They haven't been checked against measurements, and aren't rates of growth or etching.", "tables": [{"of": "From the surface before the step over the saddle.", "rates": [{"celsius": 400, "log10_per_second": {"r²SCAN+rVV10": 7.0, "HSE06-D3(BJ)": 6.4, "rev-vdW-DF2": 7.6, "RPBE": 7.1}, "spread_in_decades": 1.2}, {"celsius": 600, "log10_per_second": {"r²SCAN+rVV10": 8.4, "HSE06-D3(BJ)": 7.9, "rev-vdW-DF2": 8.8, "RPBE": 8.5}, "spread_in_decades": 0.9}, {"celsius": 800, "log10_per_second": {"r²SCAN+rVV10": 9.2, "HSE06-D3(BJ)": 8.9, "rev-vdW-DF2": 9.6, "RPBE": 9.3}, "spread_in_decades": 0.7}, {"celsius": 1000, "log10_per_second": {"r²SCAN+rVV10": 9.9, "HSE06-D3(BJ)": 9.6, "rev-vdW-DF2": 10.2, "RPBE": 9.9}, "spread_in_decades": 0.6}]}, {"of": "Backwards from the path's end over the saddle. ", "rates": [{"celsius": 400, "log10_per_second": {"r²SCAN+rVV10": 5.4, "HSE06-D3(BJ)": 4.8, "rev-vdW-DF2": 5.9, "RPBE": 6.4}, "spread_in_decades": 1.1}, {"celsius": 600, "log10_per_second": {"r²SCAN+rVV10": 7.2, "HSE06-D3(BJ)": 6.7, "rev-vdW-DF2": 7.6, "RPBE": 8.0}, "spread_in_decades": 0.9}, {"celsius": 800, "log10_per_second": {"r²SCAN+rVV10": 8.3, "HSE06-D3(BJ)": 8.0, "rev-vdW-DF2": 8.6, "RPBE": 9.0}, "spread_in_decades": 0.6}, {"celsius": 1000, "log10_per_second": {"r²SCAN+rVV10": 9.1, "HSE06-D3(BJ)": 8.8, "rev-vdW-DF2": 9.4, "RPBE": 9.7}, "spread_in_decades": 0.6}]}]}, "notes": ["Some of this surface's bare mixed dimers have Si up, as a row's tilts were started alternating. ", "HSE06-D3(BJ)'s values are less sure, since the program warned of the surface before the step, the saddle and the path's end (dispersion reference change)."], "states": {"about": "All of these are r²SCAN+rVV10's, unless a key names another method. An atom's number is its place in the cell, and a bonded neighbour is any atom within about 1.3 times the sum of the covalent radii, which at a saddle can be a mere contact. Energies count from the surface before the step, with any arriving gas far away. An imaginary wavenumber is from DFT's curvature along a direction that the optimiser's model gave, so its size is a lower limit. Stiff vibrations are the harmonic ones above 1300 cm⁻¹, of the atoms around the reacting bonds alone. Bader's charges are left out where their basins were doubtful, and on a slab with covalent bonds between like atoms, where their signs can mislead. Löwdin's are on another scale, and are too positive by the electrons that their orbitals miss, as their mean shows. A slab's gap and edges are those of the whole thin slab at its k-points, surface states and underside included, so they aren't the material's own. Those points omit Γ, so they can overstate even the slab's gap, and serve only to compare states. The dipole is the whole cell's, and is positive where its positive end is on top.", "in_order": [{"state": "the surface before the step", "is": "a minimum", "energy_eV": 0.0, "lengths_Å": {"H147–Ge16": 4.71, "Ge145–H147": 1.54}, "stiff_vibrations_per_cm": [2046, 2075], "bonded_neighbours_Å": {"Ge16": "Ge28 2.38, Ge32 2.40, Si15 2.42", "Ge145": "H147 1.54, H146 1.54, Si11 2.46, Si15 2.47", "H147": "Ge145 1.54"}, "loewdin_charges_e": {"Ge16": 0.21, "Ge145": 0.2, "H147": -0.02, "mean of all atoms": 0.03}, "gap_eV": {"r²SCAN+rVV10": 0.78, "HSE06-D3(BJ)": 1.16}, "band_edges_from_the_vacuum_eV": {"r²SCAN+rVV10": {"highest_filled": -5.18, "lowest_empty": -4.4}, "HSE06-D3(BJ)": {"highest_filled": -5.31, "lowest_empty": -4.16}}, "dipole_e_Å": -0.13}, {"state": "the path's start", "is": "a minimum", "energy_eV": 0.0, "lengths_Å": {"H147–Ge16": 4.72, "Ge145–H147": 1.54}}, {"state": "the saddle", "is": "a saddle", "energy_eV": 0.87, "lengths_Å": {"H147–Ge16": 1.75, "Ge145–H147": 1.94}, "angles_deg": {"Ge145–H147–Ge16": 108}, "imaginary_wavenumber_per_cm": 385, "stiff_vibrations_per_cm": [1963], "bonded_neighbours_Å": {"Ge16": "H147 1.75, Si15 2.42, Ge28 2.42, Ge32 2.50, Ge145 2.99", "Ge145": "H146 1.56, H147 1.94, Si15 2.39, Si11 2.58, Ge16 2.99", "H147": "Ge16 1.75, Ge145 1.94"}, "loewdin_charges_e": {"Ge16": 0.13, "Ge145": 0.28, "H147": -0.04, "mean of all atoms": 0.03}, "gap_eV": {"r²SCAN+rVV10": 0.78, "HSE06-D3(BJ)": 1.15}, "dipole_e_Å": -0.06}, {"state": "the path's end", "is": "a minimum", "energy_eV": -0.22, "lengths_Å": {"H147–Ge16": 1.54, "Ge145–H147": 4.86}, "stiff_vibrations_per_cm": [1436, 2057], "bonded_neighbours_Å": {"Ge16": "H147 1.54, Ge28 2.42, Ge32 2.42, Si15 2.43", "Ge145": "H146 1.87, Si15 2.42, Si27 2.51, Si11 2.85", "H147": "Ge16 1.54"}, "loewdin_charges_e": {"Ge16": 0.08, "Ge145": 0.18, "H147": -0.01, "mean of all atoms": 0.03}, "gap_eV": {"r²SCAN+rVV10": 0.83, "HSE06-D3(BJ)": 1.22}, "dipole_e_Å": -0.13, "other_bonds_since_the_reactants": "Si11–H146 and Si27–Ge145 formed, and Ge145–H146 parted"}]}, "structures": {"about": "Positions in Å of the reacting groups and the atoms that hold them, with the vacuum along +z. The slab is periodic in its plane, so two bonded atoms may be printed a cell apart. The minima and saddles are r²SCAN+rVV10's.", "the path's start": "Si11 8.50 7.97 15.31; Si15 8.34 11.36 15.26; Ge16 10.71 11.50 14.80; Si27 7.90 9.61 13.76; Ge28 11.51 9.42 13.97; Ge32 11.45 13.63 14.00; Ge145 7.63 9.65 16.89; H146 6.09 9.74 16.88; H147 8.11 9.78 18.34", "the saddle": "Si11 8.75 8.02 15.28; Si15 8.30 11.48 15.04; Ge16 10.72 11.40 15.06; Si27 7.86 9.60 13.78; Ge28 11.47 9.42 13.88; Ge32 11.43 13.60 14.11; Ge145 8.78 10.04 16.90; H146 8.83 10.35 18.42; H147 10.60 10.68 16.65", "the path's end": "Si11 8.64 7.82 15.18; Si15 8.55 11.46 15.27; Ge16 10.98 11.54 15.23; Si27 7.83 9.59 13.83; Ge28 11.52 9.51 14.03; Ge32 11.44 13.57 14.00; Ge145 6.94 9.89 16.17; H146 8.04 8.43 16.58; H147 11.48 11.56 16.69"}, "notes_on_the_results": {"doubts": ["A further relaxation, which began with an unpaired electron on each lone dangling bond, lowered the surface before the step by 0.17 eV in r²SCAN+rVV10, and the values use that form. The way to it wasn't calculated, and any other state with two such bonds may be too high by about as much.", "The program warned of the lowest product in HSE06-D3(BJ) (dispersion reference change).", "By the path's end, Ge145–H146 parted too. The equation doesn't show that, and the energies include it."]}, "run_times": ["relaxations with the learned potential PET-MAD and D3(BJ) (147 atoms): 43 s on 8 vCPUs (AMD EPYC).", "r²SCAN+rVV10 relaxation in our DFT code, with the learned potential PET-MAD choosing the steps, 8 runs (147 to 149 atoms): 112 to 2,413 s each on 16 vCPUs (AMD EPYC, Intel Xeon).", "r²SCAN+rVV10 single point in our DFT code, with a search for lower electronic states, 9 runs (147 atoms): 235 to 632 s each on 16 vCPUs (AMD EPYC, Intel Xeon, Intel Xeon 6975P-C).", "search for the step's paths with the learned potential PET-MAD and D3(BJ) (147 atoms): 1,164 s on 16 vCPUs (Intel Xeon).", "r²SCAN+rVV10 search for saddles and their ends in our DFT code, with the learned potential PET-MAD choosing the steps (147 atoms): 1,838 s on 16 vCPUs (AMD EPYC).", "rev-vdW-DF2 single point in our DFT code, with a search for lower electronic states, 2 runs (147 atoms): 111 to 137 s each on 16 vCPUs (AMD EPYC, Intel Xeon).", "RPBE single point in our DFT code, with a search for lower electronic states, 2 runs (147 atoms): 79 to 100 s each on 16 vCPUs (AMD EPYC).", "HSE06-D3(BJ) single point in our DFT code, with a search for lower electronic states, 2 runs (147 atoms): 987 to 1,399 s each on 16 vCPUs (AMD EPYC).", "rev-vdW-DF2 single points on 2 structures in our DFT code, with a search for lower electronic states (147 atoms): 203 s on 16 vCPUs (AMD EPYC).", "RPBE single points on 2 structures in our DFT code, with a search for lower electronic states (147 atoms): 274 s on 16 vCPUs (Intel Xeon).", "HSE06-D3(BJ) single points on 2 structures in our DFT code, with a search for lower electronic states (147 atoms): 2,812 s on 16 vCPUs (AMD EPYC).", "r²SCAN+rVV10 force constants by finite differences in our DFT code, 3 runs (147 atoms): 831 to 1,144 s each on 16 vCPUs (AMD EPYC, Intel Xeon).", "search for the lowest product with the learned potential PET-MAD and D3(BJ) (147 atoms): 367 s on 16 vCPUs (AMD EPYC)."]}